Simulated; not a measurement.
{"material": "amorphous Sb₃₂Se₆₃S₅", "nominal_atomic_percent": {"S": 5.0, "Sb": 32.0, "Se": 63.0}, "how_its_cells_were_made": "A learned potential (a NEP) cooled 6 melts of about 100 atoms (starting temperature 1200 K) at 0.7 K/ps, under 0.3 GPa, and another, PET-MAD, annealed them. VASP, in r²SCAN+rVV10 without spin, then relaxed each glass's atoms and volume at 0 K. The melts were cooled under a load, which was chosen to bring six trial glasses near their measured densities. So fast a quench leaves more disorder than a real glass has, and the composition may really crystallise or unmix.", "cells": 6, "density": {"method": "The volume that VASP's r²SCAN+rVV10 gave after the learned potential's quench.", "known_error": "It was about 4% under the measured density in 32 chalcogenide glasses and films.", "g_per_cm3": 5.06}, "thermal_conductivity": {"method": "Calculated by the harmonic theory of Allen and Feldman, in r²SCAN+rVV10 without spin, by our plane-wave PAW DFT code. That relaxed each cell's atoms again at its volume, to 0.003 eV/Å, and found its force constants by perturbation theory, at 300 eV and Γ. They were interpolated to 4×4×4 wavevectors. The long-ranged forces of the Born charges are left out in every cell, where the filled and empty levels at that k-point, which may be a defect's, lie within 0.5 eV, and the levels there are smeared by 0.05 eV. A mode's diffusivity sums its couplings to the others by the heat flux, and we gave that sum's delta function a Gaussian's standard deviation of 0.34 to 0.35 meV, which is four spacings of the lower half of the modes. The modes have Bose–Einstein statistics, and the structure is frozen at every temperature. Anharmonicity, the long free paths of sound waves, any electrons' heat and a film's interfaces are left out.", "known_error": "It usually reads low, and it failed its check on changes. For about 35 chalcogenide glasses and films at room temperature, it gave a median of about 0.75 of the measured value, and 0.6 to 1.15 for eight in ten. Most bulk selenides read about 0.7, as did Ge₂Sb₂Te₅, the best-measured film, while one laboratory's films and two Te-rich glasses mostly read high. It followed the changes among bulk Ge–Ga–Se glasses, but among like tellurides it did worse than assuming none. Other temperatures are unchecked, and many such glasses soften or crystallise below 600 K.", "numerical_tests": "In tests on about ten chalcogenide cells, another k-point moved the value at 300 K by up to 4%, and the recommended 500 eV by about 1% at most. Leaving out the Born charges' forces lowered it by 2 to 6%. VASP's force constants, with our own sum, gave 7% more in one cell. Twice the atoms moved GeSe₂'s by −1 ± 3%.", "cautions": ["Some of these results are doubtful; see the notes after them."], "at_300_k_w_per_m_k": 0.168, "its_standard_error_over_the_cells": 0.004, "by_cell_at_300_k_w_per_m_k": {"1": 0.181, "2": 0.178, "3": 0.157, "4": 0.171, "5": 0.162, "6": 0.158}, "thermal_diffusivity_at_300_k_mm2_per_s": 0.125, "by_temperature_w_per_m_k": {"100 K": 0.152, "150 K": 0.161, "200 K": 0.165, "250 K": 0.167, "300 K": 0.168, "400 K": 0.169, "500 K": 0.169, "600 K": 0.169}, "notes_on_the_results": {"cautions": ["In cell 1, some interpolated modes away from Γ are imaginary, and are left out."]}}, "minimum_thermal_conductivity": {"method": "Cahill and Pohl's formula, for comparison, with the speeds of sound from Voigt's averages of VASP's r²SCAN+rVV10 elastic constants. For those a learned potential proposed how the ions follow a strain.", "known_error": "It reads high. For about 35 chalcogenides, the value at 300 K was a median 1.3 times the measured one, and 1.1 to 2.1 for eight in ten. Such cells' Young's moduli average about 14% under the measured ones, so the speeds are probably a little low.", "longitudinal_and_transverse_speeds_km_per_s": [2.33, 1.26], "at_300_k_w_per_m_k": 0.28, "at_high_temperature_w_per_m_k": 0.28}, "thermodynamics": {"method": "Our harmonic sums over the same r²SCAN+rVV10 modes of our DFT code, at constant volume.", "known_error": "They weren't checked against measurements. They leave out anharmonicity, expansion, the glass transition and the configurational entropy.", "heat_capacity_j_per_g_k": {"100 K": 0.209, "150 K": 0.24, "200 K": 0.254, "250 K": 0.262, "300 K": 0.266, "400 K": 0.27, "500 K": 0.272, "600 K": 0.273}, "vibrational_entropy_at_300_k_j_per_k_and_mole_of_atoms": 44.4, "zero_point_energy_mev_per_atom": 22.6}, "vibrations": {"method": "Our sums over the same harmonic r²SCAN+rVV10 modes and Allen–Feldman diffusivities of our DFT code, with the cells pooled. A participation ratio is 1 where all atoms share a mode's energy equally.", "known_error": "They weren't checked against measurements. In four cells of various glasses, VASP's wavenumbers agreed within about 5 cm⁻¹ (root mean square). So small a cell describes the lowest band poorly, and overstates a localised mode's participation ratio.", "columns": ["per cent of the modes", "their mean diffusivity in mm²/s", "per cent of the conductivity at 300 K", "their mean participation ratio at Γ"], "by_wavenumber_per_cm": {"0 to 20": [2.7, 0.496, 11.2, 0.41], "20 to 40": [9.3, 0.295, 22.9, 0.48], "40 to 60": [12.5, 0.201, 20.8, 0.47], "60 to 80": [12.8, 0.15, 15.8, 0.44], "80 to 100": [11.2, 0.113, 10.4, 0.4], "100 to 120": [8.8, 0.086, 6.2, 0.32], "120 to 140": [5.3, 0.048, 2.0, 0.18], "140 to 160": [4.9, 0.043, 1.7, 0.15], "160 to 180": [6.3, 0.057, 2.8, 0.2], "180 to 200": [7.9, 0.052, 3.2, 0.23], "200 to 220": [8.0, 0.04, 2.5, 0.19], "220 to 240": [3.7, 0.015, 0.4, 0.09], "240 to 260": [2.6, 0.005, 0.1, 0.04], "260 to 280": [1.6, 0.003, 0.0, 0.03], "280 to 300": [1.3, 0.007, 0.1, 0.03], "300 to 320": [0.7, 0.001, 0.0, 0.02], "320 to 340": [0.2, 0.0, 0.0, 0.02], "340 to 360": [0.2, 0.0, 0.0, 0.02], "360 to 380": [0.2, 0.0, 0.0, 0.02]}}, "run_times": ["r²SCAN+rVV10 relaxation, perturbation theory and Allen–Feldman sums in our DFT code, 6 runs (100 atoms): 893 to 1,515 s each on 16 vCPUs (AMD EPYC, Intel Xeon)."]}